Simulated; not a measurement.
{"formula": "CaGd2O4", "space_group": "Cmcm", "property": "electric field gradients and quadrupole couplings", "method": {"name": "r²SCAN", "program": "dft", "known_error": "In our tests on 74 crystals, none a known magnet or with a U, 83 quadrupole couplings lay typically 10% from the measured ones, but small ones can be far off, and in four salts with nearly degenerate d orbitals Fe's Mössbauer splittings were mostly 1.6 to 3 times too large."}, "notes": ["The gradients are for atoms at rest. Vzz is the tensor's principal value of largest size. A coupling is the size of eQVzz/h, for the isotope's tabulated quadrupole moment Q (Stone, IAEA, INDC(NDS)-0833, 2021). A site's number counts its element's sites in the structure's order.", "Spin–orbit coupling is left out, which can move the gradients at and beside Gd. In our tests it moved some heavy elements' by next to nothing, and Bi's in Bi₂Se₃ by over half.", "The gradient at Gd is less sure than the known error says: in our tests on three metals, Gd's was 0.4 to 1.6 times the measured one.", "The gradients are those of the magnetic state, whose order, uneven filling of the orbitals or slight distortion can give a site a gradient or an asymmetry that the structure's symmetry forbids. Where it makes a site's atoms differ, the largest is given. An NQR line leaves out the hyperfine field of that order, which would split it.", "The remaining notes are on the crystal's structure and ground state.", "The gap in r²SCAN is typically 20 to 30% too narrow, by our tests.", "r²SCAN can choose the wrong magnetic order, or give one to a crystal that really has none."], "caution": "The crystal's structure or ground state is in some doubt; see the notes after the results.", "values": {"sites": {"Ca": {"Vzz_1e21_V_per_m2": 3.85, "asymmetry": 0.72, "isotope": "43Ca", "quadrupole_coupling_size_MHz": 3.8, "highest_NQR_line_MHz": 0.769}, "Gd": {"Vzz_1e21_V_per_m2": -12.6, "asymmetry": 0.7, "isotope": "155Gd", "quadrupole_coupling_size_MHz": 387, "highest_NQR_line_MHz": 209}, "O1": {"Vzz_1e21_V_per_m2": 0.92, "asymmetry": 0.74, "Vzz_axis": "at 85° to its shortest bond (to Gd)", "isotope": "17O", "quadrupole_coupling_size_MHz": 0.571, "highest_NQR_line_MHz": 0.158}, "O2": {"Vzz_1e21_V_per_m2": -1.22, "asymmetry": 0.01, "Vzz_axis": "along c", "isotope": "17O", "quadrupole_coupling_size_MHz": 0.757, "highest_NQR_line_MHz": 0.227}, "O3": {"Vzz_1e21_V_per_m2": -1.31, "asymmetry": 0.34, "Vzz_axis": "towards a neighbouring Gd", "isotope": "17O", "quadrupole_coupling_size_MHz": 0.814, "highest_NQR_line_MHz": 0.239}}}, "structure": {"cell": {"a": 3.344, "b": 11.167, "c": 11.009}, "sites": [["Ca", "4c", 0, 0.1125, 0.25], ["Gd", "8f", 0, 0.368, 0.0753], ["O", "4a", 0, 0, 0], ["O", "4c", 0, 0.4711, 0.25], ["O", "8f", 0, 0.268, 0.6144]], "relaxed_in": "r²SCAN", "starting_structure": "a calculated one from the Materials Project"}, "ground_state": {"method": "r²SCAN", "program": "dft", "energy_above_hull_meV_per_atom": 92, "magnetic_order": "antiferromagnetic"}, "notes_on_the_results": {"notes": ["By Löwdin's projections, O1's p orbital along the axis of Vzz holds 1.68 electrons, and the two across it 1.66 each on average; O2's p orbital along the axis of Vzz holds 1.67 electrons, and the two across it 1.67 each on average; O3's p orbital along the axis of Vzz holds 1.68 electrons, and the two across it 1.66 each on average. These counts move charge from anions to cations, so they compare only between sites with like neighbours, and to about 0.03 electron. In our tests an imbalance of under 0.2 electron followed the gradient poorly.", "The remaining notes are on the crystal's structure and ground state.", "Another structure of this formula, one from the Materials Project in space group Pnma, lies 17 meV per atom below the crystal.", "In rougher runs, whose k-points may differ, another magnetic order has nearly the lowest one's energy, and a gap in r²SCAN that is about 0.3 eV narrower."]}, "run_times": {"this_property": ["r²SCAN single point with electric field gradients (14 atoms, 192 k-points, spin-polarised): 38 s on 16 vCPUs (AMD EPYC).", "r²SCAN single point (14 atoms, 192 k-points, spin-polarised): 46 s on 16 vCPUs (AMD EPYC).", "Together these used 22 vCPU-minutes."]}}